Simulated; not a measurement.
{"property": "formation energy and charge levels of a defect in a 2D semiconductor or insulator", "host": "monolayer HfS₂ (1T)", "formula": "HfS2", "defect": "an adatom of Zn", "symbol": "Zn_ad", "series": ["Adatoms on monolayer HfS₂, with what is put in changing", "Monolayers with Zn as an adatom, with the host changing"], "method": "Plane-wave PAW DFT in our DFT code, on a free-standing monolayer that repeats only in its plane, with no symmetry and no vibrations. r²SCAN+rVV10 made 87 rough relaxations in a cell of 36 sites at one k-point, from different sites, remade bonds, random moves and net spins, and from the lowest neutral shapes among 120 relaxations in a learned potential. The search had no starts from the learned potential PET-MAD. In 3,051 other cases its starts gave a neutral form over 0.1 eV (4% of a typical gap) below the other first starts' in 1.0%, and such a form of another defect in 2.4%. That test covered only neutral states. r²SCAN+rVV10 relaxed the lowest few at each charge in the main cell of 108 sites at Γ, and HSE06, which has no dispersion here, relaxed the lowest few of those, and each charge's shape at the next. r²SCAN+rVV10 also tried HSE06's lowest. rev-vdW-DF2 relaxed only r²SCAN+rVV10's lowest, or failing that HSE06's. Each of these three functionals has its own lattice, which is held. Forces were brought under 0.025 eV/Å. The charges from −2 to +2 were tried. The screened hybrid is a single point on HSE06's structure. It is r²SCAN with a share of exact exchange that follows the sheet's calculated screening, from 10% at short range to 100% at long range. Spin–orbit coupling is only in the values that name it, which are single points with any moment along the normal. Each listed charge's lowest state in the main cell was tested by our DFT code's search for lower electronic states. A charged cell is corrected to a lone defect by our own form of the dielectric-slab correction (after Komsa and others, Phys. Rev. X 4, 031044), with r²SCAN+rVV10's static polarisabilities and the far atoms' potentials.", "lab_check_and_known_error": "This kind missed its lab check for levels, sites and ionisation energies, and passed it for the type of doping. The levels were measured by tunnelling in Mo and W dichalcogenides on substrates, while these sheets are free, and are themselves uncertain by 0.1 to 0.35 eV. With spin–orbit shifts added, HSE06's one-electron levels missed 21 measured depths by 0.30 eV on average (14% of the gap, against a mark of 10%), mostly by being shallower, and ordered 87% of clearly different pairs rightly. Its charge transition levels missed 12 by 0.29 eV (15%), the screened hybrid's by 0.27 (14%), and both ordered only 55% rightly. HSE06 had the measured type of doping in 24 of 26 cases, and the site, shape or spin in 10 of 14, some of them measured on thicker crystals, and two hosts' ionisation energies missed by 3% on average. Before doubtful measurements were set aside those were 25 of 29, 10 of 15 and, for three hosts, 6%. No formation energy was checked against a measurement. In r²SCAN+rVV10, and mostly in Mo and W dichalcogenides, a cell about twice as large moved formation energies and levels by 0.02 eV on average (under 1% of the mean energy or gap), though a shallow carrier's can move by 0.2. In that functional VASP repeated 49 formation energies to 0.02 eV on average (0.7% of their mean size), and 99 levels to under 0.01 eV (0.3% of the gap). In 59 cases from across this kind, a search with three times the starts found an HSE06 state that was over 0.1 eV lower (4% of a typical gap) at 10 of 195 charges, by up to 0.85 eV, though at none in a Mo or W dichalcogenide.", "definitions": "A defect counts as named while its guests stay near their sites and no other atom leaves its own by most of a bond. Other defects of the same atoms, such as swaps, weren't searched in full. Charge transition levels are thermodynamic, between the lowest shapes and spins found at each charge, and include the weakly screened energy of charging a sheet in vacuum. Of the band gaps, only the screened hybrid's and G₀W₀'s have that energy too, so a level just beyond another method's edge (a negative depth) can be inside a free sheet's gap. The screened hybrid's depths can be a few tenths of an eV too large, as its gap is mostly wider than G₀W₀'s and lacks spin–orbit coupling. A substrate or a dielectric would narrow the gap, and make donors and acceptors shallower. A carrier spreads over the cell if its mean weight on the outer half of the atoms is over 60% of that on all. A charge that is only such a carrier isn't counted, and a method that doesn't hold a charge has no value for its levels. A defect that is positive at mid-gap acts as a donor, and one that is negative as an acceptor, while a neutral one may still be a deep trap. There two charges are given where a level lies within 0.1 eV, and a neutral defect's spread carrier counts as given up. The screening length is 2π times the in-plane polarisability. One-electron levels are Kohn–Sham eigenvalues above that method's valence band, aligned by the far atoms with no charge correction. They're among the ten bands on either side of the last filled one, less those that spread over the cell. Without spin or spin–orbit coupling each holds two electrons. HSE06's solid reservoirs have r²SCAN+rVV10's cells, which are scaled to its own minimum unless they hold layers, chains or molecules. In a limit that is rich in one of the host's elements, the monolayer sets the other's, and no further compound is considered. A method in which the monolayer is unstable against its elements has no such limits. Heights count from the bent sheet, and nearest atoms are in Å from the defect's middle, with z along the normal. Moments are Hirshfeld's. A small v is a vacancy.", "notes": ["Zn_ad(0) is counted, in r²SCAN+rVV10 and the runs that start from it, with another shape. There: One Zn lies 2.57 Å beyond the sheet's outer plane of atoms, in line with a site of S on the sheet's far side along the normal, with 3 S at 3.30 Å and 3 Hf at 4.53 Å. No covalent bond's length joins the Zn to the sheet.", "At the charge -1, HSE06 didn't hold a further electron at the defect.", "At the charge -2, r²SCAN+rVV10 didn't hold a further electron at the defect."], "host_values": {"lattice_constants_Å": {"HSE06": [3.649], "r²SCAN+rVV10": [3.633], "rev-vdW-DF2": [3.629]}, "bonds_in_HSE06_Å": {"Hf–S": [2.55]}, "band_gap_eV": {"HSE06": 2.18, "screened hybrid": 3.05, "r²SCAN+rVV10": 1.63, "rev-vdW-DF2": 1.22, "r²SCAN+rVV10 with spin–orbit coupling": 1.56, "G₀W₀ from r²SCAN, on HSE06's structure": 3.04}, "valence_band_from_the_vacuum_eV": {"HSE06": -7.06, "screened hybrid": -7.5, "r²SCAN+rVV10": -6.71, "rev-vdW-DF2": -6.52, "r²SCAN+rVV10 with spin–orbit coupling": -6.64}, "static_screening_length_in_r²SCAN+rVV10_Å": 101.8, "carriers_trapped_by_the_perfect_sheet": {"about": "In the same cells and methods, the sheet with no defect was searched for a pair of holes or of electrons that traps itself, from joined atoms and broken bonds, and in HSE06 for a single carrier, from a few distortions. A positive depth means that they are lower trapped than in the band, and a negative one that the state is metastable. No barrier to trapping was calculated, and none of this was checked against a measurement.", "states": [{"carriers": "two holes", "structure_in_HSE06": "Of the host's atoms, these have drawn together: S–S from 3.65 to 2.09 Å. Of the host's atoms, these have drawn apart: Hf–S from 2.55 to 3.66 Å (×2). The sheet bends by 0.2 Å across the cell.", "transition": "(+2/0)", "above_the_valence_band_eV": {"HSE06": -0.27, "screened hybrid": 0.06, "r²SCAN+rVV10": -0.7}}]}, "formation_energy_eV_per_formula_unit": {"HSE06": -5.32, "r²SCAN+rVV10": -5.21, "rev-vdW-DF2": -4.72}}, "formation_energy_when_neutral_eV": {"caution": "Some of these results are doubtful; see the notes after them.", "from hcp Zn": {"HSE06": 1.15, "r²SCAN+rVV10": 1.5, "rev-vdW-DF2": 0.94}, "notes_on_the_results": {"caution": ["At the charge 0, r²SCAN+rVV10 has another shape or spin than HSE06, and rev-vdW-DF2 starts from that."]}}, "energy_released_as_the_free_neutral_atom_joins_the_sheet_eV": {"HSE06": 0.03, "r²SCAN+rVV10": 0.18, "rev-vdW-DF2": 0.17}, "charge_with_the_Fermi_level_at_mid_gap": {"HSE06": "+2 or +1", "screened hybrid": "+2 or +1", "r²SCAN+rVV10": "+2 or +1", "rev-vdW-DF2": "+1 or 0"}, "charges_stable_within_the_gap": {"HSE06": [2, 1, 0], "screened hybrid": [2, 1, 0]}, "charge_transition_levels": [{"transition": "(+2/+1)", "from_the_vacuum_eV": {"HSE06": -5.88, "screened hybrid": -5.91, "r²SCAN+rVV10": -5.92, "rev-vdW-DF2": -6.09, "r²SCAN+rVV10 with spin–orbit coupling": -5.92}, "above_the_valence_band_eV": {"HSE06": 1.17, "screened hybrid": 1.58, "r²SCAN+rVV10": 0.79, "rev-vdW-DF2": 0.43, "r²SCAN+rVV10 with spin–orbit coupling": 0.72}, "below_the_conduction_band_eV": {"HSE06": 1.01, "screened hybrid": 1.47, "r²SCAN+rVV10": 0.84, "rev-vdW-DF2": 0.79, "r²SCAN+rVV10 with spin–orbit coupling": 0.84}}, {"transition": "(+1/0)", "caution": "Some of these results are doubtful; see the notes after them.", "from_the_vacuum_eV": {"HSE06": -5.71, "screened hybrid": -5.58, "r²SCAN+rVV10": -5.5, "rev-vdW-DF2": -5.97, "r²SCAN+rVV10 with spin–orbit coupling": -5.5}, "above_the_valence_band_eV": {"HSE06": 1.34, "screened hybrid": 1.92, "r²SCAN+rVV10": 1.21, "rev-vdW-DF2": 0.54, "r²SCAN+rVV10 with spin–orbit coupling": 1.14}, "below_the_conduction_band_eV": {"HSE06": 0.84, "screened hybrid": 1.14, "r²SCAN+rVV10": 0.42, "rev-vdW-DF2": 0.68, "r²SCAN+rVV10 with spin–orbit coupling": 0.42}, "notes_on_the_results": {"caution": ["At the charge 0, r²SCAN+rVV10 has another shape or spin than HSE06, and rev-vdW-DF2 starts from that."]}}], "agreement_of_the_methods": "HSE06, r²SCAN+rVV10 and rev-vdW-DF2 agree on the sign of the formation energy from the elements, and span 0.56 eV, or 37% of the largest. HSE06, screened hybrid, r²SCAN+rVV10 and rev-vdW-DF2 agree on its charge at mid-gap, though a level lies close to there. From the vacuum, the 4 functionals' (+2/+1) levels span 0.21 eV, or 10% of HSE06's gap. From the vacuum, the 4 functionals' (+1/0) levels span 0.47 eV, or 22% of HSE06's gap.", "states": [{"charge": 2, "method": "HSE06", "net_spin_μB": 0, "structure": "One Zn lies 0.94 Å beyond the sheet's outer plane of atoms, in line with a site of S on the sheet's far side along the normal, with 3 S at 2.27 Å and 3 Hf at 3.33 Å.", "Bader_charges_e": ["Zn +1.04"], "one_electron_levels_in_the_gap_eV": {"HSE06": [], "r²SCAN+rVV10 with spin–orbit coupling": []}, "charge_correction_eV": 2.06, "nearest_atoms": ["Zn 0.00 0.00 2.26", "S 1.80 1.04 1.37", "S 0.00 -2.08 1.37", "S -1.80 1.04 1.37", "Hf -1.90 -1.09 -0.24", "Hf 1.89 -1.09 -0.24", "Hf 0.00 2.19 -0.24", "S 0.00 0.00 -1.55"], "next_states_found": [{"higher_by_eV": {"HSE06": 0.12}, "net_spin_μB": 0, "structure": "One Zn lies 1.07 Å beyond the sheet's outer plane of atoms, in line with a site of Hf along the normal, with 3 S at 2.29 Å and 1 Hf at 2.93 Å. The sheet bends by 0.2 Å across the cell."}]}, {"charge": 1, "method": "HSE06", "net_spin_μB": 1, "structure": "One Zn lies 1.50 Å beyond the sheet's outer plane of atoms, in line with a site of S on the sheet's far side along the normal, with 3 S at 2.53 Å.", "largest_moments_μB": ["Zn 0.62"], "Bader_charges_e": ["Zn +0.69"], "one_electron_levels_in_the_gap_eV": {"HSE06": ["1.10: up, filled, 55% on Zn, 33% on S, 12% on Hf"], "r²SCAN+rVV10 with spin–orbit coupling": ["0.90: filled"]}, "charge_correction_eV": 0.53, "nearest_atoms": ["Zn 0.00 0.00 2.83", "S 1.76 1.02 1.33", "S 0.00 -2.04 1.33", "S -1.77 1.02 1.33", "Hf 1.85 -1.07 -0.21", "Hf 0.00 2.14 -0.21", "Hf -1.86 -1.07 -0.21"], "next_states_found": [{"higher_by_eV": {"HSE06": 0.04}, "net_spin_μB": 1, "structure": "One Zn lies 1.57 Å beyond the sheet's outer plane of atoms, in line with a site of Hf along the normal, with 3 S at 2.56 Å and 1 Hf at 3.28 Å. The sheet bends by 0.1 Å across the cell."}]}, {"charge": 0, "method": "HSE06", "net_spin_μB": 0, "structure": "One Zn lies 3.26 Å beyond the sheet's outer plane of atoms, in line with a site of S on the sheet's far side along the normal, with 3 S at 3.87 (×2) and 3.89 Å and 3 Hf at 5.13 (×2) and 5.15 Å. No covalent bond's length joins the Zn to the sheet.", "Bader_charges_e": ["Zn +0.04"], "one_electron_levels_in_the_gap_eV": {"HSE06": ["0.82: filled, 91% on Zn, 8% on S"], "r²SCAN+rVV10 with spin–orbit coupling": ["0.71 (×2): filled"]}, "nearest_atoms": ["Zn 0.00 0.00 4.69", "S 1.80 1.06 1.43", "S -0.02 -2.10 1.43", "S -1.84 1.06 1.43", "Hf 1.81 -1.05 0.00", "Hf -0.02 2.11 0.00", "Hf -1.84 -1.05 0.00"], "next_states_found": [{"higher_by_eV": {"HSE06": 0.56}, "net_spin_μB": 2, "structure": "One Zn lies 1.47 Å beyond the sheet's outer plane of atoms, in line with a site of S on the sheet's far side along the normal, with 3 S at 2.50 (×2) and 2.52 Å."}]}], "lowest_neutral_shapes_of_the_search": [{"method": "r²SCAN+rVV10, roughly, in the small cell", "above_the_lowest_eV": 0.0, "net_spin_μB": 0, "structure": "One Zn lies 2.62 Å beyond the sheet's outer plane of atoms, in line with a site of S on the sheet's far side along the normal, with 3 S at 3.31 and 3.36 (×2) Å and 3 Hf at 4.56 (×2) and 4.60 Å. No covalent bond's length joins the Zn to the sheet."}, {"method": "r²SCAN+rVV10, roughly, in the small cell", "above_the_lowest_eV": 0.04, "net_spin_μB": 0, "structure": "One Zn lies 2.96 Å beyond the sheet's outer plane of atoms, in line with a site of Hf along the normal, with 2 S at 3.54 and 3.56 Å and 1 Hf at 4.42 Å. No covalent bond's length joins the Zn to the sheet."}, {"method": "r²SCAN+rVV10, roughly, in the small cell", "above_the_lowest_eV": 0.46, "net_spin_μB": 2, "structure": "One Zn lies 1.39 Å beyond the sheet's outer plane of atoms, in line with a site of S on the sheet's far side along the normal, with 3 S at 2.45 Å."}, {"method": "r²SCAN+rVV10, roughly, in the small cell", "above_the_lowest_eV": 0.5, "net_spin_μB": 2, "structure": "One Zn lies 1.47 Å beyond the sheet's outer plane of atoms, in line with a site of Hf along the normal, with 3 S at 2.47, 2.50 and 2.52 Å and 1 Hf at 3.13 Å."}], "run_times": ["r²SCAN+rVV10 single point in our DFT code (36 atoms): 14 s on 4 vCPUs (AMD EPYC).", "r²SCAN+rVV10 rough relaxations of the search, up to eight in turn, in our DFT code, 16 runs (37 atoms): 116 to 3,577 s each on 4 vCPUs (AMD EPYC 9755).", "relaxations with a learned potential, and not DFT (37 atoms): 4 s on one shared H100.", "r²SCAN+rVV10 single point in our DFT code, 5 runs (108 to 109 atoms): 43 to 199 s each on 16 vCPUs (AMD EPYC, AMD EPYC 9755).", "r²SCAN+rVV10 relaxation in our DFT code, 15 runs (109 atoms): 126 to 576 s each on 16 vCPUs (AMD EPYC 9755, Intel Xeon 6975P-C).", "HSE06 single point in our DFT code (108 atoms): 17 s on one H200.", "HSE06 relaxation in our DFT code, 12 runs (109 atoms): 14 to 42 s each on one H100.", "HSE06 search for a lower electronic state in our DFT code, 4 runs (109 atoms): 33 to 53 s each on one H100.", "r²SCAN+rVV10 search for a lower electronic state in our DFT code, 4 runs (109 atoms): 355 to 889 s each on 16 vCPUs (AMD EPYC 9755).", "screened hybrid single point in our DFT code (108 atoms): 38 s on one H200.", "screened hybrid single point with a search for a lower electronic state in our DFT code, 3 runs (109 atoms): 46 to 94 s each on one H100.", "rev-vdW-DF2 single point in our DFT code (108 atoms): 30 s on 16 vCPUs (AMD EPYC).", "rev-vdW-DF2 relaxation with a search for a lower electronic state in our DFT code, 3 runs (109 atoms): 153 to 326 s each on 16 vCPUs (AMD EPYC 9755).", "r²SCAN+rVV10 spin–orbit single point in our DFT code (108 atoms): 22 s on one H100.", "r²SCAN+rVV10 spin–orbit single point with a search for a lower electronic state in our DFT code, 3 runs (109 atoms): 22 to 36 s each on one H100."]}